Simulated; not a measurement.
{"material": "I4/mmm TiH₂(112) on Pm-3m YZn(110)", "family": "joints between two conductors", "design": {"substrate": "YZn", "film": "TiH2", "fit": 1}, "method": "One abrupt interface between two stoichiometric slabs in vacuum, at 0 K, with the film strained to the substrate. Indices are on the axes of each space group's standard setting. Each crystal was relaxed beforehand in r²SCAN+rVV10 in VASP. The learned potential PET-MAD ranked its faces and endings, and with D3 chose the arrangement, and but for magnetic metals and some other magnets set the film's thinning and inner displacements and each slab's far face, which DFT holds as they are. r²SCAN+rVV10 in our DFT code (PAW, 480 eV, dipole correction) relaxed up to 6 Å on each side of the interface, and the same atoms of each slab alone, for up to three pairs of endings. The values are those of the pair with the highest work of separation less the cost of its two cuts, which is the potential's less what the bare slabs gain in DFT.", "check_against_measurements": {"summary": "The works were compared with published values for 30 pairs. The 6 pairs of solid elements, whose values rest on estimated surface energies, were 0.27 J/m² off (root mean square), but the 24 of a metal on a carbide, nitride or boride, mostly measured as liquid drops and then raised by 28% (the median by which the solid metals' calculated surface energies exceed their liquids' measured surface tensions), were 1.3 J/m² too high on average, and their differences hardly beat predicting none (1.15 against 1.26 J/m²). The work functions of 41 faces, nearly all of elements, were 0.31 eV off, and 0.11 eV too low on average. Works between other compounds, and the distance, are unchecked. About a fifth of the library was added after this comparison: most of its magnets, ordered alloys and semimetals, every crystal of over 24 atoms, and those with Pr, Nd or a noble gas.", "properties": {"work of separation": {"bar": "missed, with an error in a change of 1.18 J/m², against a bar of 0.45 and 1.44 for predicting no change", "least_change_taken_as_resolved": "1.45 J/m²"}, "contact potential": {"bar": "missed, with an error in a change of 0.41 eV, against a bar of 0.30 and 0.82 for predicting no change", "least_change_taken_as_resolved": "0.45 eV"}}}, "warnings": ["Nothing tests how far the two crystals would react in time, or whether this interface could be grown. Other faces, endings or oxygen contents can give very different values."], "substrate": {"formula": "YZn", "space_group": "Pm-3m", "lattice_lengths_A": [3.553, 3.553, 3.553], "face": "(110)", "cells_in_the_ending": 1, "outer_planes_before_relaxing": "YZn, YZn at 2.5 Å", "on_the_relaxed_bare_face": "each element's outermost atom lies at a depth of 0.0 Å for Y and 0.1 Å for Zn", "bare_work_function_eV": 3.72}, "film": {"formula": "TiH2", "space_group": "I4/mmm", "lattice_lengths_A": [3.194, 3.194, 4.168], "face": "(112)", "cells_in_the_ending": 1, "outer_planes_before_relaxing": "TiH₂, TiH₂ at 1.5 Å", "on_the_relaxed_bare_face": "each element's outermost atom lies at a depth of 0.0 Å for H and 0.3 Å for Ti", "note": "The lattice lengths are the unstrained crystal's, and the bare levels the strained film's.", "bare_work_function_eV": 3.16}, "fit": "4 cells of TiH₂(112) on 3 of YZn(110), with [11-1] along [1-11], in 53.6 Å² and 114 atoms; the film is strained by +0.1% and −3.7% in the plane and +2.2% along its normal", "values": {"work_of_separation_J_per_m2": 2.11, "shortest_distance_across_A": 2.15, "contact_potential_eV": -0.56}, "standard_errors": {}, "definitions": {"work_of_separation_J_per_m2": "The energy to part the interface into two relaxed slabs, with the film still strained.", "shortest_distance_across_A": "The shortest distance between an atom of the substrate and one of the film.", "contact_potential_eV": "The film's work function less the substrate's, on the bare faces that join."}, "search": ["the learned potential PET-MAD, with D3's dispersion, relaxed 32 placings, and has a work of separation of 2.09 J/m² for this one", "YZn ends, before relaxing and in one cell of its face, in YZn, YZn at 2.5 Å", "TiH₂ ends, before relaxing and in one cell of its face, in TiH₂, TiH₂ at 1.5 Å"], "other_endings": [], "bonding": "shortest distance across 2.15 Å (H–Zn, the film's atom first); contacts within 1.17 times their covalent radii and 0.7 Å of both atoms' shortest: H–Y 11.2 per nm² at 2.21–2.53 Å, Ti–Zn 9.3 per nm² at 2.80–3.18 Å, Ti–Y 3.7 per nm² at 2.96–2.98 Å", "structure": {"cell_A": [[3.553, 5.025, 0.0], [-7.106, 5.025, 0.0], [0.0, 0.0, 35.84]], "symbols": "Y Zn Y Zn Y Zn Y Zn Y Zn Y Zn Y Zn Y Zn Y Zn Y Zn Y Zn Y Zn Y Zn Y Zn Y Zn Ti H H Ti H H Ti H H Ti H H Ti H H Ti H H Ti H H Ti H H Ti H H Ti H H Ti H H Ti H H Ti H H Ti H H Ti H H Ti H H Ti H H Ti H H Ti H H Ti H H Ti H H Ti H H Ti H H Ti H H Ti H H Ti H H Ti H H Ti H H", "substrate_atoms": 30, "positions_from_the_learned_potential_A": [[-3.56, 5.02, 7.08], [-1.78, 7.53, 7.13], [-3.55, 7.53, 9.57], [-1.77, 5.02, 9.52], [-3.55, 5.02, 12.07], [-1.78, 7.54, 12.07], [-3.52, 7.57, 14.49], [-1.92, 5.01, 14.72], [-3.66, 5.22, 17.43], [-1.88, 7.65, 17.0], [-3.56, 10.04, 7.08], [-5.33, 7.53, 7.13], [0.0, 2.51, 9.57], [-5.33, 5.02, 9.52], [0.0, 0.0, 12.07], [1.78, 2.51, 12.07], [-0.03, 2.54, 14.47], [-5.14, 4.98, 14.62], [-0.03, 0.32, 16.76], [-5.08, 7.69, 16.92], [-0.0, 5.02, 7.08], [-1.78, 2.51, 7.13], [0.0, 7.53, 9.57], [1.78, 5.02, 9.52], [0.0, 5.02, 12.07], [-1.78, 2.51, 12.07], [0.01, 7.43, 14.71], [1.71, 4.96, 14.5], [-0.01, 4.64, 17.22], [-2.11, 2.54, 17.3], [-0.35, 6.86, 28.38], [-2.14, 2.47, 28.76], [-0.34, 1.19, 28.76], [-1.25, 1.82, 27.17], [2.27, 4.98, 27.03], [0.57, 6.18, 27.03], [-0.39, 6.8, 25.54], [-2.15, 2.38, 25.57], [-0.4, 1.15, 25.57], [-1.33, 1.69, 24.01], [2.23, 4.82, 24.01], [0.44, 6.09, 24.01], [-0.48, 6.68, 22.44], [-2.24, 2.25, 22.43], [-0.5, 1.01, 22.43], [-1.38, 1.57, 20.81], [2.22, 4.72, 20.84], [0.36, 6.06, 20.84], [-0.55, 6.84, 19.33], [-2.28, 2.3, 19.3], [-0.55, 0.87, 19.1], [-3.9, 9.37, 28.38], [-5.69, 4.98, 28.76], [-3.89, 3.7, 28.76], [-4.8, 4.33, 27.17], [-1.28, 7.49, 27.03], [-2.99, 8.7, 27.03], [-3.94, 9.31, 25.54], [-5.7, 4.9, 25.57], [-3.96, 3.66, 25.57], [-4.88, 4.2, 24.01], [-1.32, 7.34, 24.01], [-3.12, 8.6, 24.01], [-4.03, 9.17, 22.45], [-5.79, 4.76, 22.42], [-4.06, 3.55, 22.41], [-4.95, 4.17, 20.79], [-1.41, 7.3, 20.9], [-3.16, 8.54, 20.88], [-4.04, 9.0, 19.31], [-5.8, 4.83, 19.01], [-3.93, 3.72, 19.23], [-2.13, 4.34, 28.38], [-0.36, 4.98, 28.76], [1.44, 3.7, 28.76], [0.53, 4.33, 27.17], [0.49, 2.47, 27.03], [-1.21, 3.67, 27.03], [-2.16, 4.28, 25.54], [-0.37, 4.9, 25.57], [1.37, 3.66, 25.57], [0.45, 4.2, 24.01], [0.45, 2.31, 24.01], [-1.34, 3.58, 24.01], [-2.26, 4.15, 22.5], [-0.46, 4.79, 22.45], [1.3, 3.52, 22.45], [0.44, 4.16, 20.87], [0.37, 2.26, 20.93], [-1.28, 3.43, 21.07], [-2.14, 4.14, 19.66], [-0.46, 4.9, 19.34], [1.22, 3.56, 19.2], [-5.68, 6.86, 28.38], [-3.91, 7.49, 28.76], [-2.11, 6.22, 28.76], [-3.02, 6.84, 27.17], [-3.06, 4.98, 27.03], [-4.76, 6.18, 27.03], [-5.72, 6.8, 25.54], [-3.93, 7.41, 25.57], [-2.18, 6.17, 25.57], [-3.11, 6.71, 24.01], [-3.1, 4.82, 24.01], [-4.89, 6.09, 24.01], [-5.82, 6.66, 22.46], [-4.03, 7.28, 22.44], [-2.27, 6.06, 22.43], [-3.19, 6.66, 20.83], [-3.2, 4.8, 21.01], [-4.99, 6.05, 20.86], [1.16, 1.66, 19.37], [-4.12, 7.1, 19.2], [-2.32, 5.96, 19.24]], "relaxed_positions_A": [[-3.56, 5.02, 7.08], [-1.78, 7.53, 7.13], [-3.55, 7.53, 9.57], [-1.77, 5.02, 9.52], [-3.55, 5.02, 12.07], [-1.78, 7.54, 12.07], [-3.55, 7.61, 14.5], [-2.04, 5.0, 14.74], [-3.72, 5.22, 17.53], [-1.94, 7.7, 17.01], [-3.56, 10.04, 7.08], [-5.33, 7.53, 7.13], [0.0, 2.51, 9.57], [-5.33, 5.02, 9.52], [0.0, 0.0, 12.07], [1.78, 2.51, 12.07], [-0.07, 2.54, 14.46], [-5.11, 5.02, 14.68], [-0.08, 0.38, 16.81], [-5.16, 7.67, 16.93], [-0.0, 5.02, 7.08], [-1.78, 2.51, 7.13], [0.0, 7.53, 9.57], [1.78, 5.02, 9.52], [0.0, 5.02, 12.07], [-1.78, 2.51, 12.07], [-0.06, 7.43, 14.71], [1.7, 4.95, 14.52], [-0.07, 4.68, 17.13], [-2.19, 2.58, 17.23], [-0.25, 6.83, 28.46], [-2.04, 2.44, 28.84], [-0.24, 1.16, 28.84], [-1.15, 1.79, 27.25], [2.37, 4.95, 27.11], [0.66, 6.16, 27.11], [-0.29, 6.77, 25.62], [-2.05, 2.36, 25.65], [-0.31, 1.12, 25.65], [-1.24, 1.66, 24.09], [2.33, 4.8, 24.09], [0.53, 6.06, 24.09], [-0.38, 6.64, 22.51], [-2.14, 2.22, 22.5], [-0.41, 0.99, 22.5], [-1.31, 1.51, 20.88], [2.33, 4.66, 20.82], [0.43, 6.01, 20.86], [-0.57, 6.82, 19.34], [-2.25, 2.17, 19.34], [-0.46, 0.77, 19.13], [-3.81, 9.34, 28.46], [-5.6, 4.95, 28.84], [-3.79, 3.68, 28.84], [-4.7, 4.3, 27.25], [-1.19, 7.46, 27.11], [-2.89, 8.67, 27.11], [-3.84, 9.28, 25.62], [-5.61, 4.87, 25.65], [-3.86, 3.63, 25.65], [-4.79, 4.17, 24.09], [-1.23, 7.31, 24.09], [-3.02, 8.58, 24.09], [-3.95, 9.14, 22.5], [-5.7, 4.73, 22.49], [-3.97, 3.52, 22.5], [-4.84, 4.12, 20.87], [-1.32, 7.26, 20.96], [-3.04, 8.48, 20.95], [-3.82, 8.85, 19.31], [-5.64, 4.82, 19.12], [-3.86, 3.67, 19.28], [-2.03, 4.32, 28.46], [-0.27, 4.95, 28.84], [1.54, 3.68, 28.84], [0.63, 4.3, 27.25], [0.59, 2.44, 27.11], [-1.11, 3.64, 27.11], [-2.07, 4.26, 25.62], [-0.28, 4.87, 25.65], [1.47, 3.63, 25.65], [0.54, 4.17, 24.09], [0.55, 2.28, 24.09], [-1.24, 3.55, 24.09], [-2.17, 4.13, 22.56], [-0.36, 4.75, 22.51], [1.38, 3.5, 22.5], [0.53, 4.12, 20.9], [0.44, 2.23, 21.01], [-1.19, 3.4, 21.12], [-2.03, 3.98, 19.66], [-0.38, 4.85, 19.32], [1.38, 3.53, 19.28], [-5.58, 6.83, 28.46], [-3.82, 7.46, 28.84], [-2.02, 6.19, 28.84], [-2.93, 6.81, 27.25], [-2.96, 4.95, 27.11], [-4.67, 6.16, 27.11], [-5.62, 6.77, 25.62], [-3.83, 7.38, 25.65], [-2.09, 6.15, 25.65], [-3.01, 6.69, 24.09], [-3.0, 4.8, 24.09], [-4.8, 6.06, 24.09], [-5.72, 6.61, 22.52], [-3.92, 7.25, 22.49], [-2.18, 6.03, 22.5], [-3.1, 6.59, 20.87], [-3.06, 4.72, 21.01], [-4.9, 6.0, 20.92], [1.21, 1.67, 19.46], [-4.04, 6.97, 19.22], [-2.25, 5.84, 19.28]], "largest_force_eV_per_A": 0.038}, "run_times": ["structure search with the learned potential PET-MAD and D3 (114 atoms): 250 s on 16 vCPUs (AMD EPYC).", "r²SCAN+rVV10 relaxation of a slab in our DFT code, 3 runs (30 to 114 atoms): 22 to 237 s each on 16 vCPUs (AMD EPYC, Intel Xeon).", "r²SCAN+rVV10 single point of a slab in our DFT code, 3 runs (30 to 114 atoms): 26 to 118 s each on 16 vCPUs (AMD EPYC)."]}